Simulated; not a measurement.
{"formula": "Bi2NiMnO6", "space_group": "C2/c", "property": "band gap", "method": {"name": "HSE06, without phonons or spin–orbit coupling, but for the values that name the coupling", "program": "dft", "known_error": "In our tests on 44 magnetic insulators of 3d metals, HSE06 missed the measured gap, mostly an edge of absorption, by 0.7 eV on average, and was usually too wide."}, "notes": ["The least direct gap is taken within one spin.", "That is with the moments along c, and is only an estimate, since a magnet's band edges may be other states in the two methods.", "Coordinates of k are in the reciprocal axes of the conventional cell.", "The remaining notes are on the crystal's structure and ground state.", "r²SCAN+U can choose the wrong magnetic order, or give one to a crystal that really has none."], "caution": "The crystal's structure or ground state is in some doubt; see the notes after the results.", "structure": {"cell": {"a": 9.479, "b": 5.432, "c": 9.583, "beta": 107.8}, "sites": [["Bi", "8f", 0.1324, 0.2206, 0.6248], ["Ni", "4e", 0, 0.2379, 0.25], ["Mn", "4c", 0.25, 0.25, 0], ["O", "8f", 0.0912, 0.1938, 0.0819], ["O", "8f", 0.1512, 0.0382, 0.8426], ["O", "8f", 0.1604, 0.4648, 0.3862]], "relaxed_in": "r²SCAN+U (U = 2.4 eV on Ni and 1.7 eV on Mn)", "starting_structure": "a calculated one from the Materials Project"}, "values": {"band_gap_eV": 2.19, "gap_type": "between opposite spins", "valence_top_at": "zone-boundary point k = (0.5, 0.5, −0.5)", "conduction_bottom_at": "zone-boundary point k = (0.5, 0.5, −0.5)", "least_direct_gap_eV": 2.28, "least_direct_gap_at": "zone-boundary point k = (1, 0, 0)", "band_gap_with_spin_orbit_eV": 2.12, "sizes_of_the_largest_moments_within_atomic_spheres_μB": {"Mn": 2.72, "Ni": 1.69}}, "ground_state": {"method": "r²SCAN+U", "program": "dft", "energy_above_hull_meV_per_atom": 15, "band_gap_eV": 1.35, "band_gap_with_spin_orbit_eV": 1.27, "magnetic_order": "ferromagnetic"}, "notes_on_the_results": {"notes": ["The valence top is in the minority spin, and the conduction bottom in the other.", "The gap with spin–orbit coupling is HSE06's, less the 0.07 eV that the coupling takes from the gap in r²SCAN+U on this structure.", "The remaining notes are on the crystal's structure and ground state.", "The crystal's relaxation began in space group C2 with 20 atoms in the primitive cell, and ended within 0.03 Å of the higher symmetry of space group C2/c.", "The gap depends on the magnetic order: on the k-points of the final runs in r²SCAN+U, an order with opposed spins at +13.3 meV per Ni or Mn atom has a gap about 0.3 eV wider than the given order's."]}, "run_times": {"this_property": ["HSE06 single point with band energies (20 atoms, 32 k-points, bands at 1 k-point, spin-polarised): 1.8 min on 16 vCPUs (Intel Xeon)."]}}